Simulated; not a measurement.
{"formula": "LuTaO4", "space_group": "P2/c", "property": "band gap", "method": {"name": "HSE06, without phonons or spin–orbit coupling, but for the values that name the coupling", "program": "dft", "known_error": "In our tests on 35 oxides of early transition metals to which it gave over 4 eV, HSE06's gap was always wider than the measured one, mostly an edge of absorption, by 1.0 eV on average."}, "notes": ["HSE06's band edges were sought on its k-mesh, at points where the ground state's bands lie at or near their edges, and where its own levels pointed to a narrower gap. So a place that symmetry doesn't fix is usually taken from those bands, and is only rough.", "The change that spin–orbit coupling makes to the gap is from HSE06 made self-consistent with it.", "Coordinates of k are in the reciprocal axes of the conventional cell."], "values": {"band_gap_eV": 5.79, "gap_type": "indirect", "valence_top_at": "Γ", "conduction_bottom_at": "near k = (0.32, 0.5, 0.35)", "least_direct_gap_eV": 6.12, "least_direct_gap_at": "Γ", "band_gap_with_spin_orbit_eV": 5.75, "least_direct_gap_with_spin_orbit_eV": 6.06}, "structure": {"cell": {"a": 5.054, "b": 5.428, "c": 5.232, "beta": 96.04}, "sites": [["Lu", "2e", 0, 0.2309, 0.25], ["Ta", "2f", 0.5, 0.6967, 0.25], ["O", "4g", 0.2476, 0.0833, 0.595], ["O", "4g", 0.267, 0.4326, -0.0008]], "relaxed_in": "r²SCAN", "starting_structure": "a calculated one from the Materials Project"}, "ground_state": {"method": "r²SCAN", "program": "dft", "energy_above_hull_meV_per_atom": 0, "band_gap_eV": 4.64, "band_gap_with_spin_orbit_eV": 4.53, "magnetic_order": "none"}, "run_times": {"this_property": ["HSE06 single point with band energies, 2 runs (12 atoms): 42 s (40 k-points, bands at 5 k-points) and 48 s (36 k-points, bands at 2 k-points) on 16 vCPUs (Intel Xeon).", "HSE06+SOC single point with band energies (12 atoms, 36 k-points, bands at 2 k-points): 2.4 min on 16 vCPUs (AMD EPYC).", "Together these used 62 vCPU-minutes."]}}